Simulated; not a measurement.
{"formula": "CaNi2O4", "space_group": "P2/c", "property": "electronic permittivity and Born charges", "method": {"name": "HSE06 perturbation theory, with the ions held, on the structure from r²SCAN+U (U = 2.4 eV on Ni), in its magnetic order", "program": "dft", "known_error": "In our tests of HSE06 on 15 magnetic insulators, beside four in which it gave no value or didn't finish, the electronic permittivity was typically 6% from the measured one, and no crystal's mean error was much over 10%, except in two compounds of Eu, whose values were 20 and 51% too high."}, "notes": ["The indices and the reflectance, at normal incidence, hold well below the gap and above the vibrations, and the polarisability is by Clausius and Mossotti's relation. A single permittivity is a mean over directions, and the single index and the reflectance follow from the mean electronic permittivity. The principal indices are listed lowest first, and the birefringence is their spread.", "Tensors have x along a and y in the plane of a and b, and a Born tensor is that of the atom at its site's listed position, with a row for each direction of the field. An element's sites are numbered in the structure's order.", "The structure's stability wasn't tested in HSE06.", "The remaining notes are on the crystal's structure and ground state.", "In our tests on oxides, the gap in r²SCAN with a U missed measured ones by 0.5 eV on average, and was about as often too wide as too narrow.", "r²SCAN+U can choose the wrong magnetic order, or give one to a crystal that really has none.", "With a U, an order of the d orbitals can distort a crystal far more than it really does."], "caution": "Some of these results are doubtful; see the notes after them.", "values": {"electronic_permittivity": 5.25, "refractive_index": 2.29, "principal_refractive_indices": [1.935, 2.382, 2.518], "birefringence": 0.583, "reflectance_below_the_gap": 0.154, "electronic_polarisability_Å3_per_formula_unit": 10.9, "electronic_permittivity_tensor": [[5.67, 0, 0.01], [0, 6.34, 0], [0.01, 0, 3.75]], "born_charges_e": [{"site": "Ca1", "mean": 2.66, "tensor": [[2.03, 0, 0], [0, 2.04, 0], [0.1, 0, 3.9]]}, {"site": "Ca2", "mean": 2.66, "tensor": [[2.13, 0, 0.03], [0, 1.96, 0], [-0.02, 0, 3.88]]}, {"site": "Ni1", "mean": 2.46, "tensor": [[3.26, -0.05, 0.1], [-0.22, 3.25, -0.17], [0.13, 0.11, 0.89]]}, {"site": "Ni2", "mean": 2.41, "tensor": [[3.22, 0.22, 0.42], [0.13, 3.05, -0.24], [0.27, 0.02, 0.97]]}, {"site": "Ni3", "mean": 2.36, "tensor": [[2.8, -0.37, -0.3], [-0.14, 3.23, -0.16], [-0.22, -0.09, 1.06]]}, {"site": "O1", "mean": -1.94, "tensor": [[-2.14, -0.38, 0.24], [-0.46, -2.04, 0.09], [0.14, 0.04, -1.65]]}, {"site": "O2", "mean": -1.84, "tensor": [[-1.97, 0.26, -0.18], [0.26, -2.24, -0.16], [-0.17, -0.25, -1.31]]}, {"site": "O3", "mean": -1.78, "tensor": [[-1.9, -0.46, -0.12], [-0.38, -2.24, -0.22], [-0.11, -0.16, -1.2]]}, {"site": "O4", "mean": -1.9, "tensor": [[-2.12, 0.05, 0.08], [0.03, -1.87, -0.18], [0.12, -0.03, -1.71]]}]}, "structure": {"cell": {"a": 5.841, "b": 4.939, "c": 11.923, "beta": 114.74}, "sites": [["Ca", "2e", 0, 0.1367, 0.25], ["Ca", "2f", 0.5, 0.5277, 0.25], ["Ni", "2a", 0, 0, 0], ["Ni", "2d", 0.5, 0, 0], ["Ni", "4g", 0.2415, 0.4962, 0.9915], ["O", "4g", 0.1161, 0.3222, 0.0987], ["O", "4g", 0.1967, 0.1741, 0.9033], ["O", "4g", 0.3019, 0.1838, 0.586], ["O", "4g", 0.3861, 0.3276, 0.3969]], "relaxed_in": "r²SCAN+U (U = 2.4 eV on Ni)", "starting_structure": "a calculated one from the Materials Project"}, "ground_state": {"method": "r²SCAN+U", "program": "dft", "energy_above_hull_meV_per_atom": 7, "magnetic_order": "ferrimagnetic", "kind_of_order_is_decided_in_this_method": false}, "notes_on_the_results": {"notes": ["Where the gap without exact exchange is narrow or closed, as it is here, HSE06's electronic permittivity can be far off.", "The remaining notes are on the crystal's structure and ground state.", "The crystal's relaxation began in space group Pmmn with 28 atoms in the primitive cell, and didn't keep that symmetry.", "The magnetic order is undecided, since the lowest states are too close to rank with confidence.", "The gap depends on the order: in r²SCAN+U and on the same k-points, another state, with a net moment of 1.5 μB per formula unit, has a gap that is 0.25 eV narrower.", "Against the structure on which the magnetic orders were first compared, the lowest one's relaxation strains the crystal by up to 4.4% and shifts atoms by up to 0.27 Å."]}, "run_times": {"this_property": ["HSE06 single point (28 atoms, 24 k-points, spin-polarised): 11 min on 16 vCPUs (Intel Xeon).", "HSE06 DFPT permittivity and Born charges with their ground state (28 atoms, 24 k-points, further k-points of its own for the field's response, spin-polarised): 21 min on 32 vCPUs (Intel Xeon).", "Together these used 14 vCPU-hours."]}}